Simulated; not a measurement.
{"formula": "SrMo2O5(SeO3)2", "space_group": "P-1", "property": "effective masses", "method": {"name": "r²SCAN+rVV10 without spin–orbit coupling or phonons, as the bare bands' conductivity masses, averaged over each edge's carriers at 300 K", "program": "The DFT code and BoltzTraP2 26.3.1"}, "notes": ["A carrier's mass is the harmonic mean over directions.", "The distance to the next band is the least at one k-point, among the states within 0.1 eV of the edge.", "Coordinates of k are in the reciprocal axes of the conventional cell.", "The remaining notes are on the crystal's structure and ground state.", "The gap in r²SCAN+rVV10 is typically 20 to 30% too narrow, by our tests."], "caution": "Some of these results are doubtful; see the notes after them.", "values": {"electron_mass_mₑ": 6.7, "electron_masses_by_direction_mₑ": {"at 5° from b": 2.7, "at 18° from [101]": 22, "at 18° from [10−1]": 29}, "electron_mass_within_layers_mₑ": 4.9, "electron_density_of_states_mass_mₑ": 7.8, "effective_density_of_conduction_states_at_300_K_per_cm3": 5.5e+20, "conduction_bottom_at": "zone-boundary point k = (0, 0.5, −0.5)", "distance_to_the_next_conduction_band_eV": 0.09, "hole_mass_mₑ": 3.5, "hole_masses_by_direction_mₑ": {"at 7° from [10−1]": 2.2, "at 9° from [101]": 3.1, "at 10° from the normal to the ac plane": 11}, "hole_mass_within_layers_mₑ": 3.8, "hole_density_of_states_mass_mₑ": 5.0, "effective_density_of_valence_states_at_300_K_per_cm3": 2.8e+20, "valence_top_at": "near k = (0.23, −0.14, 0.13)", "distance_to_the_next_valence_band_eV": 0.19}, "structure": {"cell": {"a": 7.782, "b": 8.14, "c": 8.801, "alpha": 83.16, "beta": 65.33, "gamma": 66.4}, "sites": [["Sr", "2i", 0.0748, 0.2241, 0.4748], ["Mo", "2i", 0.2232, 0.9664, 0.0503], ["Mo", "2i", 0.2301, 0.3736, 0.8031], ["Se", "2i", 0.256, 0.5508, 0.1455], ["Se", "2i", 0.2687, 0.7699, 0.6843], ["O", "2i", 0.0984, 0.5217, 0.0647], ["O", "2i", 0.1063, 0.9027, 0.8713], ["O", "2i", 0.1199, 0.7809, 0.1948], ["O", "2i", 0.14, 0.6293, 0.7153], ["O", "2i", 0.1703, 0.4846, 0.3384], ["O", "2i", 0.1864, 0.8967, 0.5476], ["O", "2i", 0.2335, 0.1691, 0.9248], ["O", "2i", 0.2598, 0.0296, 0.2091], ["O", "2i", 0.2769, 0.2803, 0.6176], ["O", "2i", 0.4506, 0.802, 0.9293], ["O", "2i", 0.4537, 0.3881, 0.7779]], "relaxed_in": "r²SCAN+rVV10", "starting_structure": "a measured one from the Crystallography Open Database"}, "ground_state": {"method": "r²SCAN+rVV10", "program": "dft", "energy_above_hull_meV_per_atom": 0, "magnetic_order": "none"}, "notes_on_the_results": {"on_the_method": {"known_error": "We have no test on bands as narrow as its electrons' and holes', whose masses depend strongly on the functional, and whose real carriers often hop as small polarons."}}, "run_times": {"this_property": ["r²SCAN+rVV10 single point with band energies, 6 runs (32 atoms, 3×3×3 k-mesh): from 15 s (bands at 1 k-point) to 52 s (bands at 320 k-points) on 16 vCPUs (AMD EPYC), summing to 3.1 min.", "BoltzTraP2, band interpolation and Boltzmann transport (32 atoms, 9 bands, 372 irreducible k-points): 10 s on 4 vCPUs (AMD EPYC).", "Together these used 51 vCPU-minutes."]}}